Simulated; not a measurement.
{"formula": "YMg6Ag4", "space_group": "P-6m2", "property": "relaxed structure and formation energy", "method": {"name": "r²SCAN", "program": "dft", "known_error": "On alloys and other crystals with few anions or none in our tests, it missed measured formation enthalpies by 0.05 eV per atom and volumes by 1.5% on average. Its competing phases and elements may have used any of our builds. Put on one zero, their energies agreed within 0.13 meV per atom in nine of ten, but about one magnetic run in fifty ended in another state."}, "notes": ["A learned potential took the relaxation's first steps, and DFT finished it. No distortion of lower symmetry was looked for, except any that an order of spins or orbitals brings, so the crystal may be unstable against one.", "The hull is built from a list of measured and predicted phases of these elements, in the same method. Most of those were relaxed by a learned potential and then loosely by DFT, which in a few left the potential's cell as it was.", "In our tests the cohesive energies of 22 transition metals missed by 0.4 eV per atom on average, and a compound carries its elements' errors in proportion.", "The states at the Fermi level are averaged over about 0.1 eV.", "A label such as Mg1 counts that element's sites, in the structure's order.", "The formation energy is relative to hcp Y (ferromagnetic in r²SCAN, unlike the real metal; the moments lower that metal by about 40 meV per Y atom), hcp Mg and fcc Ag.", "Our list of phases has no other structure of this formula, so none was compared."], "caution": "Some of these results are doubtful; see the notes after them.", "values": {"formation_energy_eV_per_atom": -0.155, "energy_above_hull_meV_per_atom": 49, "cohesive_energy_eV_per_atom": 2.51, "band_gap_eV": 0.0, "states_at_fermi_level_per_eV_per_atom": 0.49, "unenhanced_sommerfeld_coefficient_mJ_per_K2_per_mol_of_atoms": 1.15, "density_g_per_cm3": 4.82, "volume_Å3_per_atom": 20.87, "magnetic_order": "none", "dimensions_of_bonding": 3, "is_polar": false, "nearest_neighbours_Å": {"Mg–Ag": 2.72, "Y–Mg": 3.45}, "neighbours": {"Y": "12 Mg (6 at 3.45 and 6 at 3.96 Å) and 6 Ag at 3.47 Å", "Mg1": "5 Ag (1 at 2.72 and 4 at 2.81 Å), 6 Mg (2 at 3.15 and 4 at 3.22 Å) and 2 Y at 3.96 Å", "Mg2": "4 Ag (2 at 2.72 and 2 at 2.82 Å), 6 Mg (2 at 3.18 and 4 at 3.22 Å) and 2 Y at 3.45 Å", "Ag1": "9 Mg (3 at 2.72 and 6 at 2.82 Å) [tricapped trigonal prism]", "Ag2": "6 Mg (2 at 2.72 and 4 at 2.81 Å), 2 Ag at 3.13 Å and 2 Y at 3.47 Å"}, "lowest_mixture_of_other_formulas": [{"formula": "Mg2Ag", "space_group": "Fd-3m", "share_of_atoms": 0.545, "formation_energy_eV_per_atom": -0.16, "structure_is_from": "Alexandria"}, {"formula": "YMgAg", "space_group": "P-62m", "share_of_atoms": 0.273, "formation_energy_eV_per_atom": -0.284, "structure_is_from": "the Materials Project"}, {"formula": "MgAg", "space_group": "Pm-3m", "share_of_atoms": 0.182, "formation_energy_eV_per_atom": -0.211, "structure_is_from": "the Materials Project"}], "energy_above_that_mixture_meV_per_atom": 49}, "structure": {"cell": {"a": 7.866, "c": 4.284}, "sites": [["Y", "1a", 0, 0, 0], ["Mg", "3j", 0.5333, 0.4667, 0], ["Mg", "3k", 0.1986, 0.8014, 0.5], ["Ag", "1c", "1/3", "2/3", 0], ["Ag", "3k", 0.7995, 0.2005, 0.5]], "relaxed_in": "r²SCAN", "before_relaxation": {"source": "a calculated one from the Alexandria database", "space_group": "P-6m2", "cell": {"a": 8.822, "c": 3.525}, "sites": [["Y", "1a", 0, 0, 0], ["Mg", "3j", 0.5343, 0.4657, 0], ["Mg", "3k", 0.1933, 0.8067, 0.5], ["Ag", "1c", "1/3", "2/3", 0], ["Ag", "3k", 0.8281, 0.1719, 0.5]]}}, "notes_on_the_results": {"notes": ["The crystal's relaxation moved far from the starting structure.", "No lower state came from starting with parallel or opposed spins."]}, "run_times": {"relaxation_and_ground_state": ["The learned potential PET-MAD, first guess at the structure, which DFT may not use (11 atoms): 9 s on 4 vCPUs (Intel Xeon).", "r²SCAN single point, 9 runs (11 atoms): from 21 s (225 k-points, light settings) to 44 s (225 k-points, spin-polarised, light settings) on 4 vCPUs (Intel Xeon), summing to 5.0 min.", "r²SCAN single point, 3 runs (22 atoms, spin-polarised, light settings): from 33 s (5×5×5 k-mesh) to 66 s (162 k-points) on 16 vCPUs (Intel Xeon), summing to 2.5 min.", "r²SCAN relaxation, 3 runs (11 atoms): from 12 s (225 k-points, 7 steps) to 29 s (275 k-points, 10 steps) on 16 vCPUs (Intel Xeon), summing to 60 s.", "r²SCAN single point with band energies (11 atoms, 225 k-points, bands at 116 k-points): 10 s on 16 vCPUs (AMD EPYC).", "Together these used 80 vCPU-minutes."]}}